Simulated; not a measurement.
{"formula": "Na5MoO5", "space_group": "C2/m", "property": "magnetic ground state among collinear orders", "method": {"name": "r²SCAN+U (U = 2.7 eV on Mo)", "program": "dft", "known_error": "On oxides and halides with a U in our tests, it told rightly whether a magnet has a net moment or is an antiferromagnet in 158 of 184, missed measured ordered moments by 0.3 μB on average, and gave an order to 10 of 11 that really have none. Its competing phases and elements may have used any of our builds. Put on one zero, their energies agreed within 0.13 meV per atom in nine of ten, but about one magnetic run in fifty ended in another state."}, "notes": ["The moments are spins alone, and a site's is that within a sphere whose radius is about 0.4 of its atom's shortest bond. That holds only a third to three quarters of a 4d or 5d ion's spin.", "A label such as O2 counts that element's sites, in the structure's order.", "The gap in r²SCAN+U may be too narrow, but a U on Mo or W can also open a gap in a crystal that is really a metal.", "A U can give moments to a compound with one d electron that really has none, as it does the metal SrVO₃, and VO₂, whose ions really pair."], "caution": "Some of these results are doubtful; see the notes after them.", "structure": {"cell": {"a": 10.572, "b": 4.36, "c": 6.35, "beta": 107.78}, "sites": [["Na", "2a", 0, 0, 0], ["Na", "4i", 0.3055, 0, 0.1737], ["Na", "4i", 0.3207, 0, 0.6456], ["Mo", "2c", 0, 0, 0.5], ["O", "2d", 0, 0.5, 0.5], ["O", "4i", 0.1304, 0, 0.3503], ["O", "4i", 0.1446, 0, 0.7982]], "relaxed_in": "r²SCAN+U (U = 2.7 eV on Mo)", "starting_structure": "a calculated one from the Alexandria database"}, "values": {"magnetic_order": "antiferromagnetic", "kind_of_order_is_decided_in_this_method": true, "net_moment_μB_per_formula_unit": 0.0, "site_moments_μB": {"Mo": [0.52, -0.52], "O2": [0.03, -0.03], "O3": [0.05, -0.05]}, "list_of_orders": [{"order": "the ground state's order (spins opposed in all of the Mo–Mo pairs at 4.37 Å, half at 5.72 Å and none at 6.35 Å)", "energy_meV_per_magnetic_atom": -14.5}, {"order": "spins opposed in all of the Mo–Mo pairs at 4.37 Å, half at 5.72 Å and all at 6.35 Å", "energy_meV_per_magnetic_atom": -14.4}, {"order": "spins opposed in none of the Mo–Mo pairs at 4.37 Å, all at 5.72 Å and none at 6.35 Å", "energy_meV_per_magnetic_atom": -0.1}, {"order": "parallel spins", "energy_meV_per_magnetic_atom": 0}]}, "ground_state": {"method": "r²SCAN+U", "program": "dft", "energy_above_hull_meV_per_atom": 40}, "notes_on_the_results": {"notes": ["By their coarse meshes of k-points, the list's energies can be several meV off.", "The lowest calculated mixture of competing phases rests on the fitted energy of Mo, with which that metal's compounds are usually off by 0.1 eV for each of its atoms, and seldom by over 0.3. Alloys and other metal-rich compounds of Mo are left out in r²SCAN+U, and one of them might lower the mixture.", "Spins are opposed in all of the Mo–Mo pairs at 4.36 Å and in half at 5.72 Å. The spins form alternating (110) layers, 4.0 Å apart. The pairs that O bridges at over 140° are Mo–O–Mo at 4.36 Å (180°), all opposed.", "This is the lowest state found from seven collinear starts. The list's distances and energies, per Mo, are from rougher runs with fewer k-points, on the structure relaxed from parallel spins. With the two compared states relaxed and with the full k-points, this state lies 14.6 meV per Mo below parallel spins. The list leaves out further states, from 0.0 up.", "The electrons with a U may settle in several states, and this is the lowest that a search found in this cell."]}}